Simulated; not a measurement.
{"formula": "NiSbSe", "space_group": "P2_13", "property": "Raman spectrum", "method": {"name": "harmonic modes at Γ, from force constants by perturbation theory in r²SCAN", "program": "The DFT code, with our own scripts for the modes and their symmetries", "known_error": "In our tests on 8 metals, half of 23 measured Raman lines were met within 2.1%, but three were 13 to 15% off."}, "notes": ["Only a few kinds of bond are examined in naming a mode's motion, so it may also stretch others.", "The lines' areas aren't calculated.", "The k-points can move a metal's low modes far: in our tests a denser mesh raised one by half in one metal, and made a large imaginary one real in another.", "The values leave out spin–orbit coupling."], "caution": "Some of these results are doubtful; see the notes after them.", "values": {"lines_allowed_by_symmetry": 14, "strongest_line_cm-1": null, "strongest_line_percent_of_area": null, "strongest_line_efficiency_1e-9_per_cm_per_sr": null, "total_efficiency_1e-9_per_cm_per_sr": null, "lines": [{"frequency_cm-1": 89, "symmetry": "T", "kinetic_energy_and_motion": "Sb 55%, Se 29%, Ni 16%"}, {"frequency_cm-1": 92, "symmetry": "A", "kinetic_energy_and_motion": "Sb 72%, Se 21%"}, {"frequency_cm-1": 103, "symmetry": "E", "kinetic_energy_and_motion": "Sb 74%, Ni 21%"}, {"frequency_cm-1": 126, "symmetry": "T", "kinetic_energy_and_motion": "Sb 73%, Se 17%"}, {"frequency_cm-1": 140, "symmetry": "E", "kinetic_energy_and_motion": "Se 85%"}, {"frequency_cm-1": 147, "symmetry": "T", "kinetic_energy_and_motion": "Se 54%, Sb 37%"}, {"frequency_cm-1": 169, "symmetry": "T", "kinetic_energy_and_motion": "Se 76%, Sb 21%"}, {"frequency_cm-1": 178, "symmetry": "A", "kinetic_energy_and_motion": "Se 51%, Sb 28%, Ni 21%"}, {"frequency_cm-1": 190, "symmetry": "T", "kinetic_energy_and_motion": "Ni 92%; stretches Ni–Sb and Ni–Se"}, {"frequency_cm-1": 195, "symmetry": "A", "kinetic_energy_and_motion": "Ni 72%, Se 28%"}, {"frequency_cm-1": 196, "symmetry": "T", "kinetic_energy_and_motion": "Se 68%, Sb 31%"}, {"frequency_cm-1": 204, "symmetry": "E", "kinetic_energy_and_motion": "Ni 75%, Sb 15%; stretches Ni–Sb and Ni–Se"}, {"frequency_cm-1": 204, "symmetry": "T", "kinetic_energy_and_motion": "Ni 71%, Sb 16%; stretches Ni–Sb and Ni–Se"}, {"frequency_cm-1": 218, "symmetry": "T", "kinetic_energy_and_motion": "Ni 75%; stretches Ni–Sb and Ni–Se"}], "optical_modes_by_where_symmetry_allows_them": {"Raman": "3A + 3E", "Raman and infrared": "8T"}}, "structure": {"cell": {"a": 6.101}, "sites": [["Ni", "4a", 0.2578, 0.2578, 0.2578], ["Sb", "4a", 0.6209, 0.6209, 0.6209], ["Se", "4a", 0.8737, 0.8737, 0.8737]], "relaxed_in": "r²SCAN", "starting_structure": "a measured one from the Crystallography Open Database"}, "ground_state": {"method": "r²SCAN", "program": "dft", "energy_above_hull_meV_per_atom": 0, "magnetic_order": "none"}, "notes_on_the_results": {"notes": ["In r²SCAN the crystal has no gap, so any laser would be in resonance.", "A separate calculation of its harmonic spectrum, by frozen waves, found no imaginary mode at its own wavevectors."]}, "run_times": {"this_property": ["r²SCAN DFPT Γ-point phonons with their ground state (12 atoms, 432 k-points): 26 min on 16 vCPUs (AMD EPYC)."]}}